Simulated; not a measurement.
{"material": "β-Al₀.₂₅Ga₁.₇₅O₃/β-Al₁.₂₅In₀.₅Ga₀.₂₅O₃ on β-In₀.₂₅Ga₁.₇₅O₃(001)", "family": "junctions of β-Ga₂O₃'s alloys", "design": {"substrate": "beta-In0.25Ga1.75O3", "face": "001", "first": "beta-Al0.25Ga1.75O3", "second": "beta-Al1.25In0.5Ga0.25O3"}, "junction": "β-Al₀.₂₅Ga₁.₇₅O₃/β-Al₁.₂₅In₀.₅Ga₀.₂₅O₃ on β-In₀.₂₅Ga₁.₇₅O₃(001)", "structure": "β-gallia", "substrate": "β-In₀.₂₅Ga₁.₇₅O₃", "face": "(001)", "method": {"program": "dft", "version": "0.2.0 for most permittivities and relaxations of superlattices", "settings": "PAW at 520 eV. Each layer is relaxed in r²SCAN as a strained bulk crystal. Its band edges are those of a dielectric-dependent hybrid, which is PBE0 with its share of exact exchange set once to the inverse of the layer's electronic permittivity in r²SCAN. r²SCAN adds the shifts from a finer k-mesh and from spin–orbit coupling. The potentials at the atoms of an r²SCAN superlattice line up the two layers, whose middles are held while the interfaces relax, and the barriers are the mean of its two interfaces'."}, "check_against_measurements": {"summary": "The barrier for electrons was compared with 10 measured junctions of β-(Al,Ga)₂O₃ on β-Ga₂O₃ (Bhuiyan et al., 2020, 2021 and 2023; Wakabayashi et al., 2018), each a valence offset from photoemission plus measured gaps, with up to 52% Al, which was rounded to eighths. Its mean error was 0.07 eV in a value and 0.12 eV in a change between two junctions, but nine of the ten come from one laboratory and are uncertain by 0.15 to 0.2 eV, and four are on (100), which isn't offered here since its calculated value depends by up to 0.2 eV on where the alloy's cell is cut. The barrier for holes, on which the type of alignment rests, failed its check, and the face's effect, alloys with In or more Al, other substrates and the gaps are unchecked.", "properties": {"barrier for electrons": {"bar": "met", "least_change_taken_as_resolved": "0.2 eV"}}, "failed": {"barrier for holes": "an error in a change of 0.133 eV, against a bar of 0.06 and 0.125 for predicting no change"}}, "warnings": "An alloy is one small ordered cell, the interfaces are undoped, and the atoms don't vibrate. Whether a layer could be grown, or would relax its strain, separate or take another structure, is untested.", "definitions": "The barrier for electrons is the second layer's conduction edge less the first's, and that for holes is the first's valence edge less the second's. Of the four methods, the last is the result, and the only one that the check against measurements speaks of. The substrate only sets the lattice in the plane. Strain is positive under tension, against a lattice that in an alloy is interpolated linearly between calculated ones.", "barriers_from_the_first_layer_into_the_second_eV": {"r²SCAN": {"electrons": 0.336, "holes": -0.017}, "HSE06": {"electrons": 0.248, "holes": 0.008}, "dielectric-dependent hybrid": {"electrons": 0.349, "holes": 0.218}, "that hybrid with spin–orbit coupling": {"electrons": 0.349, "holes": 0.219}}, "calculated_alignment": "straddling (type I)", "layers": [{"material": "β-Al₀.₂₅Ga₁.₇₅O₃", "is_an_ordered_model_of_an_alloy": true, "strains_along_the_cell_vectors_in_the_plane_percent": [1.95, 2.08], "principal_strains_in_the_plane_percent": [1.95, 2.08], "strain_along_the_growth_percent": -1.14, "mean_bonds_A": {"Al–O": 1.965, "Ga–O": 2.014, "Ga–O in tetrahedra": 1.856}, "electronic_permittivity_r2scan": 3.71, "share_of_exact_exchange": 0.27, "orbitals_of_the_edges_r2scan": {"valence": {"O 2p": 0.986, "Ga 3d": 0.01}, "conduction": {"O 2s": 0.308, "O 2p": 0.027, "Al 3s": 0.042, "Ga 4s": 0.615, "Ga 4p": 0.008}}, "gap_eV": {"r²SCAN": 2.901, "HSE06": 4.034, "dielectric-dependent hybrid": 4.956, "that hybrid with spin–orbit coupling": 4.956}, "structure_before_relaxing_A": {"symbols": ["O", "O", "O", "O", "O", "O", "O", "O", "O", "O", "O", "O", "Al", "Ga", "Ga", "Ga", "Ga", "Ga", "Ga", "Ga"], "cell": [[12.436, 0.0, 0.0], [0.0, 3.086, 0.0], [-1.367352, 0.0, 5.550129]], "positions": [[1.901531, 0.0, 0.610514], [8.119531, 1.543, 0.610514], [5.816847, 0.0, 1.426383], [12.034847, 1.543, 1.426383], [9.687039, 0.0, 2.425407], [3.469039, 1.543, 2.425407], [1.381609, 0.0, 3.124723], [7.599609, 1.543, 3.124723], [5.251802, 0.0, 4.123746], [-0.966198, 1.543, 4.123746], [9.167117, 0.0, 4.939615], [2.949117, 1.543, 4.939615], [7.778412, 0.0, 1.742741], [1.560412, 1.543, 1.742741], [3.290237, 0.0, 3.807389], [9.508237, 1.543, 3.807389], [11.036453, 0.0, 1.137777], [4.818453, 1.543, 1.137777], [0.032195, 0.0, 4.412353], [6.250195, 1.543, 4.412353]]}, "structure_after_relaxing_A": {"symbols": ["O", "O", "O", "O", "O", "O", "O", "O", "O", "O", "O", "O", "Al", "Ga", "Ga", "Ga", "Ga", "Ga", "Ga", "Ga"], "cell": [[12.436, 0.0, 0.0], [0.0, 3.086, 0.0], [-1.412559, 0.0, 5.552993]], "positions": [[1.83479, -0.0, 0.593899], [8.029306, 1.543, 0.650967], [5.885571, 0.0, 1.456656], [12.018185, 1.543, 1.43246], [9.593395, 0.0, 2.369033], [3.457588, 1.543, 2.410183], [1.374757, -0.0, 3.145574], [7.574287, 1.543, 3.108733], [5.228849, 0.0, 4.12448], [-1.032387, 1.543, 4.096537], [9.14952, 0.0, 4.936316], [2.983929, 1.543, 4.972604], [7.748023, -0.0, 1.743091], [1.535728, 1.543, 1.737635], [3.295673, 0.0, 3.825785], [9.465778, 1.543, 3.791673], [11.029799, -0.0, 1.158121], [4.88866, 1.543, 1.189774], [-0.042253, 0.0, 4.374466], [6.215211, 1.543, 4.411942]]}}, {"material": "β-Al₁.₂₅In₀.₅Ga₀.₂₅O₃", "is_an_ordered_model_of_an_alloy": true, "strains_along_the_cell_vectors_in_the_plane_percent": [0.79, 1.11], "principal_strains_in_the_plane_percent": [0.79, 1.11], "strain_along_the_growth_percent": 0.06, "mean_bonds_A": {"In–O": 2.149, "Al–O": 1.985, "Al–O in tetrahedra": 1.79, "Ga–O in tetrahedra": 1.832}, "electronic_permittivity_r2scan": 3.33, "share_of_exact_exchange": 0.3, "orbitals_of_the_edges_r2scan": {"valence": {"O 2p": 0.969, "Al 3p": 0.02}, "conduction": {"O 2s": 0.27, "O 2p": 0.112, "In 5s": 0.272, "In 5p": 0.02, "Al 3s": 0.174, "Al 3p": 0.009, "Ga 4s": 0.142}}, "gap_eV": {"r²SCAN": 3.221, "HSE06": 4.29, "dielectric-dependent hybrid": 5.523, "that hybrid with spin–orbit coupling": 5.525}, "structure_before_relaxing_A": {"symbols": ["O", "O", "O", "O", "O", "O", "O", "O", "O", "O", "O", "O", "In", "Al", "In", "Al", "Al", "Al", "Al", "Ga"], "cell": [[12.436, 0.0, 0.0], [0.0, 3.086, 0.0], [-1.295167, 0.0, 5.615797]], "positions": [[1.909472, 0.0, 0.617738], [8.127472, 1.543, 0.617738], [5.835398, 0.0, 1.44326], [12.053398, 1.543, 1.44326], [9.718584, 0.0, 2.454103], [3.500584, 1.543, 2.454103], [1.422249, 0.0, 3.161694], [7.640249, 1.543, 3.161694], [5.305435, 0.0, 4.172537], [-0.912565, 1.543, 4.172537], [9.231361, 0.0, 4.998059], [3.013361, 1.543, 4.998059], [7.801078, 0.0, 1.76336], [1.583078, 1.543, 1.76336], [3.339756, 0.0, 3.852437], [9.557756, 1.543, 3.852437], [11.051251, 0.0, 1.151238], [4.833251, 1.543, 1.151238], [0.089582, 0.0, 4.464559], [6.307582, 1.543, 4.464559]]}, "structure_after_relaxing_A": {"symbols": ["O", "O", "O", "O", "O", "O", "O", "O", "O", "O", "O", "O", "In", "Al", "In", "Al", "Al", "Al", "Al", "Ga"], "cell": [[12.436, 0.0, 0.0], [0.0, 3.086, 0.0], [-1.261112, 0.0, 5.651045]], "positions": [[1.683024, -0.0, 0.542853], [8.211282, 1.543, 0.578008], [5.64202, -0.0, 1.434636], [12.022752, 1.543, 1.424362], [9.942113, 0.0, 2.559069], [3.342783, 1.543, 2.22549], [1.240422, -0.0, 3.091584], [7.866468, 1.543, 3.405126], [5.451714, 0.0, 4.173344], [-0.83422, 1.543, 4.221366], [9.503735, 0.0, 5.099776], [3.016397, 1.543, 5.132828], [7.824106, 0.0, 1.893995], [1.432246, 1.543, 1.657704], [3.309021, -0.0, 3.77846], [9.762655, 1.543, 3.976986], [11.149075, 0.0, 1.197282], [4.766537, 1.543, 1.141279], [0.026604, -0.0, 4.449265], [6.390148, 1.543, 4.527041]]}}], "superlattice": {"thicknesses_A": {"β-Al₀.₂₅Ga₁.₇₅O₃": 13.9, "β-Al₁.₂₅In₀.₅Ga₀.₂₅O₃": 14.1}, "atoms_held": [1, 4, 7, 10, 13, 16, 19, 21, 23, 25, 26, 28, 31, 34, 37, 39, 41, 44, 46, 48, 51, 53, 54, 56, 58, 60, 63, 66, 69, 72, 75, 78, 80, 82, 85, 88, 91, 93, 95, 98], "structure_before_relaxing_A": {"symbols": ["O", "O", "O", "O", "O", "O", "O", "O", "O", "O", "O", "O", "O", "O", "O", "O", "O", "O", "O", "O", "O", "O", "O", "O", "O", "O", "O", "O", "O", "O", "Al", "Al", "Al", "Ga", "Ga", "Ga", "Ga", "Ga", "Ga", "Ga", "Ga", "Ga", "Ga", "Ga", "Ga", "Ga", "Ga", "Ga", "Ga", "Ga", "O", "O", "O", "O", "O", "O", "O", "O", "O", "O", "O", "O", "O", "O", "O", "O", "O", "O", "O", "O", "O", "O", "O", "O", "O", "O", "O", "O", "O", "O", "In", "In", "Al", "Al", "In", "In", "In", "Al", "Al", "Al", "Al", "Al", "Al", "Al", "Al", "Al", "Al", "Ga", "Ga", "Ga"], "cell": [[12.436, 0.0, 0.0], [0.0, 3.086, 0.0], [5.751822, 0.0, 28.010095]], "positions": [[1.83479, 0.0, 0.593899], [12.858231, 0.0, 6.146892], [11.445672, 0.0, 11.699885], [8.029306, 1.543, 0.650967], [6.616747, 1.543, 6.20396], [5.204188, 1.543, 11.756953], [5.885571, 0.0, 1.456656], [4.473012, 0.0, 7.009649], [3.060453, 0.0, 12.562642], [12.018185, 1.543, 1.43246], [10.605626, 1.543, 6.985453], [9.193067, 1.543, 12.538446], [9.593395, 0.0, 2.369033], [8.180836, 0.0, 7.922026], [6.768277, 0.0, 13.475019], [3.457588, 1.543, 2.410183], [2.045029, 1.543, 7.963176], [13.06847, 1.543, 13.516169], [1.374757, 0.0, 3.145574], [12.398198, 0.0, 8.698567], [7.574287, 1.543, 3.108733], [6.161728, 1.543, 8.661726], [5.228849, 0.0, 4.12448], [3.81629, 0.0, 9.677473], [11.403613, 1.543, 4.096537], [9.991054, 1.543, 9.64953], [9.14952, 0.0, 4.936316], [7.736961, 0.0, 10.489309], [2.983929, 1.543, 4.972604], [14.00737, 1.543, 10.525597], [7.748023, 0.0, 1.743091], [6.335464, 0.0, 7.296084], [4.922905, 0.0, 12.849077], [1.535728, 1.543, 1.737635], [12.559169, 1.543, 7.290628], [11.14661, 1.543, 12.843621], [3.295673, 0.0, 3.825785], [14.319114, 0.0, 9.378778], [9.465778, 1.543, 3.791673], [8.053219, 1.543, 9.344666], [11.029799, 0.0, 1.158121], [9.61724, 0.0, 6.711114], [8.204681, 0.0, 12.264107], [4.88866, 1.543, 1.189774], [3.476101, 1.543, 6.742767], [14.499542, 1.543, 12.29576], [12.393747, 0.0, 4.374466], [10.981188, 0.0, 9.927459], [6.215211, 1.543, 4.411942], [4.802652, 1.543, 9.964935], [9.95707, 0.0, 17.250858], [8.695958, 0.0, 22.901903], [4.049328, 1.543, 17.286013], [15.224216, 1.543, 22.937058], [13.916066, 0.0, 18.142641], [12.654954, 0.0, 23.793686], [7.860798, 1.543, 18.132367], [6.599686, 1.543, 23.783412], [5.780159, 0.0, 19.267074], [16.955047, 0.0, 24.918119], [11.616829, 1.543, 18.933495], [10.355717, 1.543, 24.58454], [10.77558, 0.0, 14.148544], [9.514468, 0.0, 19.799589], [8.253356, 0.0, 25.450634], [4.965626, 1.543, 14.462086], [16.140514, 1.543, 20.113131], [14.879402, 1.543, 25.764176], [14.986872, 0.0, 15.230304], [13.72576, 0.0, 20.881349], [12.464648, 0.0, 26.532394], [8.700938, 1.543, 15.278326], [7.439826, 1.543, 20.929371], [6.178714, 1.543, 26.580416], [6.602893, 0.0, 16.156736], [5.341781, 0.0, 21.807781], [16.516669, 0.0, 27.458826], [12.551555, 1.543, 16.189788], [11.290443, 1.543, 21.840833], [10.029331, 1.543, 27.491878], [16.098152, 0.0, 18.602], [14.83704, 0.0, 24.253045], [9.706292, 1.543, 18.365709], [8.44518, 1.543, 24.016754], [12.844179, 0.0, 14.83542], [11.583067, 0.0, 20.486465], [10.321955, 0.0, 26.13751], [6.861813, 1.543, 15.033946], [5.600701, 1.543, 20.684991], [16.775589, 1.543, 26.336036], [6.987121, 0.0, 17.905287], [5.726009, 0.0, 23.556332], [13.040583, 1.543, 17.849284], [11.779471, 1.543, 23.500329], [9.561762, 0.0, 15.506225], [8.30065, 0.0, 21.15727], [7.039538, 0.0, 26.808315], [3.489306, 1.543, 15.584001], [14.664194, 1.543, 21.235046], [13.403082, 1.543, 26.886091]]}, "structure_after_relaxing_A": {"symbols": ["O", "O", "O", "O", "O", "O", "O", "O", "O", "O", "O", "O", "O", "O", "O", "O", "O", "O", "O", "O", "O", "O", "O", "O", "O", "O", "O", "O", "O", "O", "Al", "Al", "Al", "Ga", "Ga", "Ga", "Ga", "Ga", "Ga", "Ga", "Ga", "Ga", "Ga", "Ga", "Ga", "Ga", "Ga", "Ga", "Ga", "Ga", "O", "O", "O", "O", "O", "O", "O", "O", "O", "O", "O", "O", "O", "O", "O", "O", "O", "O", "O", "O", "O", "O", "O", "O", "O", "O", "O", "O", "O", "O", "In", "In", "Al", "Al", "In", "In", "In", "Al", "Al", "Al", "Al", "Al", "Al", "Al", "Al", "Al", "Al", "Ga", "Ga", "Ga"], "cell": [[12.436, 0.0, 0.0], [0.0, 3.086, 0.0], [5.751822, 0.0, 28.010095]], "positions": [[1.763588, -0.0, 0.490684], [12.858231, 0.0, 6.146892], [11.404807, -0.0, 11.703163], [8.067714, 1.543, 0.720525], [6.616747, 1.543, 6.20396], [5.270904, 1.543, 11.784572], [5.916816, 0.0, 1.458833], [4.473012, 0.0, 7.009649], [3.147075, 0.0, 12.617893], [12.009164, 1.543, 1.463215], [10.605626, 1.543, 6.985453], [9.15705, 1.543, 12.493967], [9.612913, 0.0, 2.382965], [8.180836, 0.0, 7.922026], [6.856217, 0.0, 13.580355], [3.438481, 1.543, 2.400203], [2.045029, 1.543, 7.963176], [13.081343, 1.543, 13.397408], [1.369108, -0.0, 3.122473], [12.398198, 0.0, 8.698567], [7.585444, 1.543, 3.133609], [6.161728, 1.543, 8.661726], [5.223719, -0.0, 4.108696], [3.81629, 0.0, 9.677473], [11.40612, 1.543, 4.119695], [9.991054, 1.543, 9.64953], [9.14952, 0.0, 4.936316], [7.716872, -0.0, 10.484782], [2.983929, 1.543, 4.972604], [14.043667, 1.543, 10.530963], [7.769127, 0.0, 1.805051], [6.335464, 0.0, 7.296084], [5.045287, 0.0, 12.910186], [1.528301, 1.543, 1.666094], [12.559169, 1.543, 7.290628], [11.06291, 1.543, 12.829864], [3.265707, -0.0, 3.818953], [14.319114, 0.0, 9.378778], [9.490213, 1.543, 3.802604], [8.053219, 1.543, 9.344666], [11.040793, -0.0, 1.14276], [9.61724, 0.0, 6.711114], [8.18286, -0.0, 12.263436], [4.902263, 1.543, 1.237471], [3.476101, 1.543, 6.742767], [14.589193, 1.543, 12.277831], [12.393747, 0.0, 4.374466], [10.975379, -0.0, 9.926193], [6.215211, 1.543, 4.411942], [4.817443, 1.543, 9.985589], [9.925431, -0.0, 17.246671], [8.695958, 0.0, 22.901903], [4.097824, 1.543, 17.279194], [15.224216, 1.543, 22.937058], [13.916066, 0.0, 18.142641], [12.646827, -0.0, 23.784011], [7.860798, 1.543, 18.132367], [6.601823, 1.543, 23.795285], [5.780159, 0.0, 19.267074], [16.943214, -0.0, 24.891913], [11.616829, 1.543, 18.933495], [10.365004, 1.543, 24.600838], [10.829416, 0.0, 14.247581], [9.514468, 0.0, 19.799589], [8.269658, 0.0, 25.449942], [4.948666, 1.543, 14.283967], [16.140514, 1.543, 20.113131], [14.857922, 1.543, 25.76131], [15.042689, 0.0, 15.312827], [13.72576, 0.0, 20.881349], [12.506645, 0.0, 26.541026], [8.639267, 1.543, 15.227879], [7.439826, 1.543, 20.929371], [6.163307, 1.543, 26.578896], [6.550935, -0.0, 16.139264], [5.341781, 0.0, 21.807781], [16.453848, -0.0, 27.352599], [12.526015, 1.543, 16.23029], [11.290443, 1.543, 21.840833], [10.060336, 1.543, 27.526002], [16.098152, 0.0, 18.602], [14.795385, -0.0, 24.25297], [9.706292, 1.543, 18.365709], [8.458392, 1.543, 24.022617], [12.937609, 0.0, 14.919404], [11.583067, 0.0, 20.486465], [10.353244, 0.0, 26.168117], [6.765853, 1.543, 15.004814], [5.600701, 1.543, 20.684991], [16.762637, 1.543, 26.257822], [6.973289, -0.0, 17.897763], [5.726009, 0.0, 23.556332], [13.048996, 1.543, 17.8679], [11.779471, 1.543, 23.500329], [9.522172, -0.0, 15.513549], [8.30065, 0.0, 21.15727], [7.042363, -0.0, 26.780412], [3.582617, 1.543, 15.541575], [14.664194, 1.543, 21.235046], [13.42741, 1.543, 26.968172]]}}, "run_times": ["r²SCAN relaxation of a strained layer in the DFT code, 2 runs (20 atoms): 27 to 30 s each on 16 vCPUs (AMD EPYC).", "r²SCAN bands and permittivity of a strained layer in the DFT code, 2 runs (20 atoms): 66 to 151 s each on 16 vCPUs (AMD EPYC, Intel Xeon).", "r²SCAN, HSE06, dielectric-dependent hybrid and spin–orbit levels of a strained layer in the DFT code, 2 runs (20 atoms): 62 to 168 s each on 16 vCPUs (AMD EPYC, Intel Xeon).", "r²SCAN relaxation of the superlattice (100 atoms): 111 s on 16 vCPUs (AMD EPYC)."]}